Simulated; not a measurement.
{"formula": "K3CeCr2O8", "space_group": "Cm", "property": "band gap", "method": {"name": "HSE06, without phonons or spin–orbit coupling", "program": "dft", "known_error": "In our tests on 44 magnetic insulators of 3d metals, HSE06 missed the measured gap, mostly an edge of absorption, by 0.7 eV on average, and was usually too wide."}, "notes": ["The least direct gap is taken within one spin.", "HSE06 can hold up moments and open a false gap in a compound that is really a metal, as many with one d electron or a mixed valence are.", "Coordinates of k are in the reciprocal axes of the conventional cell.", "The remaining notes are on the crystal's structure and ground state.", "r²SCAN+U can choose the wrong magnetic order, or give one to a crystal that really has none.", "With a U, an order of the d orbitals can distort a crystal far more than it really does."], "caution": "The crystal's structure or ground state is in some doubt; see the notes after the results.", "structure": {"cell": {"a": 10.28, "b": 5.935, "c": 7.549, "beta": 90.59}, "sites": [["K", "2a", 0, 0, 0], ["K", "2a", 0.3121, 0, 0.6789], ["K", "2a", 0.6439, 0, 0.3248], ["Ce", "2a", 0.9771, 0, 0.4937], ["Cr", "2a", 0.3085, 0, 0.2316], ["Cr", "2a", 0.6433, 0, 0.7728], ["O", "2a", 0.155, 0, 0.3426], ["O", "2a", 0.287, 0, 0.0154], ["O", "2a", 0.6201, 0, 0.9846], ["O", "2a", 0.7985, 0, 0.6945], ["O", "4b", 0.065, 0.2677, 0.681], ["O", "4b", 0.3903, 0.2409, 0.3235]], "relaxed_in": "r²SCAN+U (U = 1 eV on Ce and 1 eV on Cr)", "starting_structure": "a calculated one from the Alexandria database"}, "values": {"band_gap_eV": 1.54, "gap_type": "indirect", "valence_top_at": "zone-boundary point k = (0.5, 0.5, −0.5)", "conduction_bottom_at": "Γ", "least_direct_gap_eV": 1.74, "least_direct_gap_at": "zone-boundary point k = (0.5, 0.5, −0.5)", "sizes_of_the_largest_moments_within_atomic_spheres_μB": {"Cr": 1.4}}, "ground_state": {"method": "r²SCAN+U", "program": "dft", "energy_above_hull_meV_per_atom": 102, "band_gap_eV": 0.28, "magnetic_order": "ferromagnetic", "kind_of_order_is_decided_in_this_method": false}, "notes_on_the_results": {"notes": ["Both edges belong to the majority spin.", "The remaining notes are on the crystal's structure and ground state.", "The crystal's relaxation began in space group P-3m1 with 14 atoms in the primitive cell, and didn't keep that symmetry.", "The magnetic order is undecided, since the lowest states are too close to rank with confidence."]}, "run_times": {"this_property": ["HSE06 single point with band energies, 2 runs (14 atoms, 36 k-points, spin-polarised): 4.0 min (bands at 8 k-points) and 4.7 min (bands at 6 k-points) on 16 vCPUs (Intel Xeon)."]}}